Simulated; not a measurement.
{"formula": "Li2PbGeS4", "space_group": "I-42m", "property": "relaxed structure and ground state", "method": {"name": "SCAN", "program": "VASP 6.6.1", "in_general": "The crystal is relaxed with density functional theory in VASP, a plane-wave PAW code, using SCAN, a meta-GGA functional, with spin. DFT starts from a learned potential's guess (PET-MAD or PET-OMat) where that lies near the starting structure, and from the starting structure too where the guess goes far. A few collinear magnetic orders are tried wherever a moment survives, and the relaxation keeps the starting symmetry unless such an order lowers it. All this is at 0 K, for perfectly ordered crystals, without zero-point energy, spin–orbit coupling, a Hubbard U or long-range dispersion forces. VASP gives the energies, forces and stresses, and our own optimiser moves the atoms and the cell, with the stress corrected for the finite cutoff.", "caveats": ["Spin–orbit coupling, which is left out, may narrow this gap. In our tests on 186 insulators with lead, pooled over methods from PBE and r²SCAN to hybrids and G₀W₀, it took 0.3 eV off the gap in the median, and up to 1.4."]}, "values": {"volume_Å3_per_atom": 20.83, "density_g_per_cm3": 4.2, "formation_energy_eV_per_atom": -0.93, "band_gap_eV": 2.5, "least_direct_gap_eV": 2.55, "magnetic_order": "none"}, "structure": {"cell": {"a": 6.505, "c": 7.877}, "sites": [["Li", "4d", 0, 0.5, 0.25], ["Pb", "2a", 0, 0, 0], ["Ge", "2b", 0, 0, 0.5], ["S", "8i", 0.1976, 0.1976, 0.3387]], "relaxed_in": "SCAN", "starting_structure": "a measured one from the Crystallography Open Database", "before_relaxation": {"space_group": "I-42m", "cell": {"a": 6.522, "c": 7.76}, "sites": [["Li", "4d", 0, 0.5, 0.25], ["Pb", "2a", 0, 0, 0], ["Ge", "2b", 0, 0, 0.5], ["S", "8i", 0.197, 0.197, 0.3376]]}}, "measured": ["Measured at an unlisted temperature: a = 6.522 Å and c = 7.760 Å (Aitken et al., Chemistry of Materials, 2001; COD 4002652). The relaxed volume is 1.0% larger. In the measured cell, the relaxed fractional coordinates put every atom within 0.01 Å of its measured place."], "notes_on_the_results": {"notes": ["Relaxed Li₂PbGeS₄: space group I-42m, 8 atoms in the primitive cell, 20.83 Å³ per atom, 4.20 g/cm³", "Neighbours: Li has 4 S at 2.45 Å [LiS₄, with angles of 95 and 147°]. Pb has 8 S (4 at 3.06 and 4 at 3.23 Å) [PbS₈ triangular dodecahedron]. Ge has 4 S at 2.22 Å [GeS₄ tetrahedron]. S has 1 Ge at 2.22 Å, 2 Li at 2.45 Å and 2 Pb at 3.06 and 3.23 Å. The shortest Li–Pb distance is 3.80 Å, Li–Ge 3.80 Å, Li–Li 3.94 Å and Pb–Ge 3.94 Å.", "Formation energy: −0.930 eV per atom, from bcc Li (space group Im-3m), fcc Pb (space group Fm-3m), Ge (space group Fd-3m) and orthorhombic S₈ (space group Fddd).", "Magnetism: no moments survive from a start with parallel spins.", "Band gap (SCAN): 2.50 eV, indirect, from the zone-boundary point k = (0.5, 0, 0.5) to a point near k = (0.71, 0, 0.12). The least direct gap is 2.55 eV, at a point near k = (0.69, 0, 0.17). Spin–orbit coupling, which is left out, may narrow this gap. In our tests on 186 insulators with lead, pooled over methods from PBE and r²SCAN to hybrids and G₀W₀, it took 0.3 eV off the gap in the median, and up to 1.4. Here k is in the reciprocal axes of the conventional cell."]}, "run_times": {"this_calculation": ["The learned potential PET-MAD, first guess at the structure, which DFT may not use (8 atoms): 10 s on 4 vCPUs (Intel Xeon).", "VASP, SCAN single point (8 atoms, 3×3×3 k-mesh, spin-polarised, light settings): 93 s on 4 vCPUs (AMD EPYC).", "The learned potential PET-OMat, finite-difference Hessian to precondition DFT's relaxation, 2 runs (8 atoms): 8 to 11 s each on 4 vCPUs (AMD EPYC).", "VASP, SCAN relaxation, 2 runs (8 atoms, 3 steps): 4.2 min (3×3×3 k-mesh) and 4.3 min (5×5×5 k-mesh) on 16 vCPUs.", "VASP, SCAN single point with band energies (8 atoms, 75 k-points, bands at 136 k-points): 4.8 min on 16 vCPUs (Intel Xeon).", "Together these used 3.7 vCPU-hours."]}}